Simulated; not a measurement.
{"formula": "Li3NbO4", "space_group": "C2/m", "property": "Bader charges", "method": {"name": "r²SCAN, with Bader's analysis of the density", "program": "our DFT code", "known_error": "In our tests on over 100 crystals, our DFT code's and VASP's mean charges of an element differed by 0.01 e in the median, and by about 0.3 e at most, in perchlorates, where our DFT code's match a calculation with all the electrons."}, "notes": ["Sites are numbered by element in the order of the structure's list, and are given only where an element's atoms differ by 0.05 e or more.", "A Bader charge is not an oxidation state: in a salt it's usually smaller, and in an alloy it also counts how the atoms share the space.", "Our own script averages the atoms' charges, and gives any maximum of the density on a bond between two like atoms of a non-metal or metalloid to those atoms.", "The remaining notes are on the crystal's structure and ground state.", "The gap in r²SCAN is typically 20 to 30% too narrow, by our tests."], "values": {"mean_charges_e": {"Li": 0.9, "Nb": 2.8, "O": -1.38}, "charges_of_unlike_sites_e": {"O1": -1.35, "O2": -1.41}, "mean_basin_volumes_Å3": {"Li": 3.0, "Nb": 8.8, "O": 14.2}}, "structure": {"cell": {"a": 9.81, "b": 3.047, "c": 5.094, "beta": 102.53}, "sites": [["Li", "2a", 0, 0, 0], ["Li", "4i", 0.2489, 0, 0.7881], ["Nb", "2d", 0, 0.5, 0.5], ["O", "4i", 0.1124, 0, 0.3901], ["O", "4i", 0.3801, 0, 0.145]], "relaxed_in": "r²SCAN", "starting_structure": "a calculated one from the Open Quantum Materials Database"}, "ground_state": {"method": "r²SCAN", "program": "our DFT code", "energy_above_hull_meV_per_atom": 62, "magnetic_order": "none"}, "notes_on_the_results": {"notes": ["The remaining notes are on the crystal's structure and ground state.", "The crystal lies 62 meV per atom above another structure of this formula, a measured one (COD 2009724) in space group I-43m."]}, "run_times": {"this_property": ["Our DFT code, r²SCAN single point with Bader charges (8 atoms, 560 k-points): 12 s on 4 vCPUs (AMD EPYC)."]}}